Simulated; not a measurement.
{"material": "amorphous Si₅₉N₄₁ at 2.426 g/cm³", "family": "covalent amorphous films", "design": {"base": "Si", "second": "N", "second_percent": 41, "third": null, "third_percent": 0, "fourth": null, "fourth_percent": 0, "packing": 88}, "nominal_atomic_percent": {"N": 41.0, "Si": 59.0}, "method": "One cell of this glass, which learned potentials quenched from the melt and DFT then relaxed. One cell's values scatter about the glass's. Springs hindered gas molecules from forming while it was hot, and where there is Si they also hinder any O from bonding to C or H. The density is an input. So fast a quench leaves far more dangling bonds than a real film has, and the composition may really crystallise or unmix. VASP then calculated the cells in r²SCAN+rVV10 at one k-point, without spin. A cell counts as relaxed if no force is over 0.15 eV/Å. A learned potential proposes how the ions follow a strain or a field, and directions in which it slides are pinned. That can leave one cell's modulus a fifth too high. The moduli are Voigt's averages, an upper bound. Neighbours are counted within 0.4 Å of the sum of their covalent radii but not across four-membered rings, and their means are over the atoms other than hydrogen. The mean bond length averages each kind of bond's median, and leaves out bonds to hydrogen. The formation energy is from the elements' crystals and molecules, whose runs had their own cutoff and k-meshes, with no correction. The electrons' responses are plain r²SCAN's. The spectrum is of independent electrons on a finer mesh, with the empty bands raised by HSE06's shift. The index is at 633 nm, from ε∞ in a finite field, with that spectrum's dispersion. A defect's absorption can pull a cell's index below √ε∞.", "check_against_measurements": {"summary": "Against measurements on deposited films, at their measured densities, this method's mean error, and its root-mean-square error in a change, were: Young's modulus 15% high and 31% (9 cases, and 4 with no value); index 31% high and 76% (10 cases, and 7 with no value); dielectric constant κ 4% low and 23% (13 cases, and 1 with no value). Over amorphous materials of all sorts, they were 1% high and 2% for 50 bond lengths, and 1% high and 13% for 53 coordination numbers. The index did no better than predicting no change. No formation energy or thermal conductivity was compared.", "properties": {"Young's modulus": {"bar": "missed, with an error in a change of 31%, against a bar of 22% and 143% for predicting no change", "least_change_taken_as_resolved": "37%"}, "dielectric constant κ": {"bar": "missed, with an error in a change of 23%, against a bar of 15% and 40% for predicting no change", "least_change_taken_as_resolved": "27%"}, "mean bond length": {"bar": "missed, with an error in a change of 2.7% among films, against a bar of 2% and 22% for predicting no change", "least_change_taken_as_resolved": "4%"}, "mean coordination number": {"bar": "missed, with an error in a change of 13% (15% among films), against a bar of 10% and 69% for predicting no change", "least_change_taken_as_resolved": "17%"}}, "failed": {"refractive index": "an error in a change of 76%, against a bar of 3.5% and 18% for predicting no change"}}, "atoms_in_the_cell": {"N": 40, "Si": 58}, "density_g_per_cm3": 2.426, "youngs_modulus_gpa": 161.095, "mean_coordination": 3.51, "mean_bond_length_angstrom": 1.959, "formation_energy_ev_per_atom": -0.631, "pressure_gpa": -6.654, "bulk_modulus_gpa": 90.273, "shear_modulus_gpa": 66.979, "failures": [], "structure_from_the_learned_potential": {"cubic_cell_side_angstrom": 11.443, "positions_angstrom": {"N": [[3.046, 6.985, 8.345], [11.439, 10.077, 10.619], [3.465, 6.969, 3.607], [2.818, 9.153, 1.705], [7.599, 9.602, 3.966], [10.088, 4.974, 6.564], [0.809, 1.018, 0.441], [6.285, 6.832, 4.144], [5.373, 8.909, 5.782], [0.574, 7.721, 9.04], [4.053, 4.603, 0.19], [0.105, 10.057, 7.741], [3.674, 0.146, 0.432], [4.641, 4.561, 2.984], [7.476, 8.514, 9.823], [3.686, 4.328, 8.839], [0.208, 10.095, 2.016], [1.706, 5.435, 10.389], [9.434, 8.314, 8.292], [5.175, 6.69, 10.114], [2.864, 9.554, 7.085], [3.446, 2.38, 1.609], [11.354, 7.628, 6.11], [5.017, 8.907, 8.605], [1.979, 5.283, 1.916], [0.8, 5.336, 7.676], [2.672, 9.21, 10.199], [5.217, 9.198, 0.062], [9.281, 11.074, 9.04], [1.008, 5.397, 4.703], [2.251, 2.605, 10.605], [7.015, 7.171, 7.437], [0.817, 7.647, 0.454], [5.163, 9.042, 2.987], [7.259, 10.04, 7.5], [0.177, 1.096, 9.134], [10.869, 4.981, 0.45], [1.011, 7.778, 3.309], [5.453, 6.773, 1.49], [6.875, 4.939, 11.32]], "Si": [[7.587, 4.006, 1.24], [3.324, 8.695, 8.587], [7.325, 1.763, 0.379], [5.364, 5.746, 0.095], [5.708, 1.127, 3.451], [1.651, 0.428, 5.001], [6.614, 3.756, 5.854], [6.086, 3.598, 3.396], [10.133, 3.252, 3.669], [2.931, 4.166, 10.377], [8.378, 9.637, 8.753], [11.11, 8.227, 4.394], [0.957, 3.613, 4.35], [4.958, 6.269, 3.097], [9.749, 4.922, 1.828], [2.504, 1.455, 0.472], [11.056, 2.025, 7.701], [5.755, 8.363, 10.068], [11.304, 10.645, 3.676], [3.456, 4.144, 1.755], [10.842, 4.339, 8.089], [8.882, 4.351, 5.425], [5.896, 8.485, 1.503], [11.0, 10.937, 9.178], [6.205, 8.608, 4.298], [10.546, 3.925, 10.463], [8.095, 9.218, 2.234], [8.455, 2.774, 9.902], [1.453, 2.398, 6.291], [0.983, 5.855, 0.485], [8.16, 7.178, 8.811], [4.839, 1.23, 1.29], [0.587, 2.097, 10.485], [7.476, 4.907, 9.61], [7.811, 6.018, 4.087], [6.295, 5.536, 7.507], [3.839, 9.73, 5.534], [4.076, 0.598, 5.078], [7.585, 11.342, 4.411], [8.912, 0.033, 1.293], [3.491, 8.722, 3.303], [3.537, 3.168, 7.499], [1.169, 8.657, 1.83], [5.313, 1.844, 6.725], [11.037, 8.359, 7.719], [11.21, 11.062, 0.637], [9.395, 7.198, 2.909], [0.145, 5.873, 6.145], [3.583, 9.824, 0.217], [1.88, 6.261, 3.434], [4.392, 5.947, 8.666], [8.867, 1.146, 8.155], [1.472, 10.459, 6.807], [1.546, 6.305, 8.866], [0.987, 8.649, 10.449], [7.18, 0.2, 6.787], [6.152, 8.717, 7.289], [9.543, 0.834, 3.425]]}}, "structure_relaxed_by_dft": {"cubic_cell_side_angstrom": 11.443, "positions_angstrom": {"N": [[3.041, 6.997, 8.368], [11.43, 10.079, 10.621], [3.474, 6.973, 3.603], [2.834, 9.142, 1.693], [7.609, 9.61, 3.96], [10.09, 4.959, 6.528], [0.79, 1.031, 0.438], [6.312, 6.82, 4.118], [5.37, 8.875, 5.774], [0.572, 7.719, 9.045], [4.031, 4.601, 0.2], [0.108, 10.06, 7.747], [3.675, 0.137, 0.426], [4.636, 4.549, 2.983], [7.475, 8.497, 9.793], [3.67, 4.351, 8.833], [0.234, 10.108, 2.023], [1.691, 5.429, 10.386], [9.439, 8.309, 8.281], [5.184, 6.677, 10.118], [2.852, 9.564, 7.092], [3.457, 2.364, 1.601], [11.377, 7.636, 6.106], [5.02, 8.886, 8.598], [1.977, 5.317, 1.895], [0.798, 5.342, 7.661], [2.671, 9.211, 10.203], [5.218, 9.178, 0.058], [9.267, 11.068, 9.039], [1.0, 5.399, 4.671], [2.243, 2.611, 10.615], [7.036, 7.136, 7.415], [0.817, 7.66, 0.451], [5.17, 9.03, 2.984], [7.254, 10.015, 7.488], [0.16, 1.1, 9.142], [10.851, 5.003, 0.449], [1.037, 7.797, 3.314], [5.443, 6.773, 1.494], [6.854, 4.924, 11.347]], "Si": [[7.584, 4.012, 1.278], [3.32, 8.701, 8.592], [7.326, 1.754, 0.406], [5.335, 5.74, 0.108], [5.676, 1.097, 3.465], [1.669, 0.463, 4.98], [6.605, 3.702, 5.902], [6.06, 3.561, 3.421], [10.186, 3.232, 3.672], [2.932, 4.166, 10.367], [8.379, 9.629, 8.738], [11.137, 8.248, 4.406], [1.057, 3.585, 4.29], [4.959, 6.259, 3.098], [9.756, 4.901, 1.855], [2.496, 1.454, 0.47], [11.021, 2.03, 7.706], [5.758, 8.347, 10.06], [11.327, 10.654, 3.69], [3.426, 4.136, 1.77], [10.837, 4.348, 8.064], [8.886, 4.299, 5.403], [5.903, 8.475, 1.502], [10.99, 10.941, 9.178], [6.214, 8.6, 4.29], [10.549, 3.967, 10.441], [8.115, 9.211, 2.238], [8.437, 2.756, 9.924], [1.417, 2.401, 6.304], [0.98, 5.87, 0.476], [8.18, 7.162, 8.799], [4.837, 1.208, 1.299], [0.578, 2.113, 10.478], [7.417, 4.874, 9.634], [7.86, 6.049, 4.148], [6.263, 5.532, 7.475], [3.863, 9.75, 5.555], [4.079, 0.595, 5.121], [7.583, 11.355, 4.417], [8.915, 0.024, 1.312], [3.494, 8.724, 3.298], [3.567, 3.41, 7.29], [1.18, 8.663, 1.827], [5.289, 1.799, 6.841], [11.048, 8.356, 7.723], [11.208, 11.061, 0.643], [9.422, 7.23, 2.961], [0.154, 5.864, 6.119], [3.588, 9.815, 0.21], [1.886, 6.265, 3.428], [4.391, 5.959, 8.665], [8.834, 1.149, 8.172], [1.467, 10.491, 6.813], [1.545, 6.298, 8.866], [0.982, 8.656, 10.443], [7.144, 0.188, 6.791], [6.157, 8.684, 7.284], [9.551, 0.845, 3.444]]}}, "run_times": ["melt and quenches on learned NEPs in LAMMPS, and an anneal on PET-MAD-S 1.6, 6 runs (98 to 102 atoms): 4,215 to 4,515 s each on 4 vCPUs (AMD EPYC).", "r²SCAN+rVV10 relaxation in VASP, 6 runs (98 to 102 atoms): 617 to 1,578 s each on 16 vCPUs (AMD EPYC).", "r²SCAN response to a field in VASP, 4 runs (98 to 102 atoms): 1,292 to 3,558 s each on 16 vCPUs (AMD EPYC).", "r²SCAN response to a field in VASP (again, by damped steps, as the Born charges had missed their sum rule), 3 runs (98 to 102 atoms): 4,679 to 12,824 s each on 16 vCPUs (AMD EPYC, Intel Xeon).", "r²SCAN+rVV10 force constants in VASP, 4 runs (98 to 102 atoms): 575 to 1,578 s each on 16 vCPUs (AMD EPYC, Intel Xeon).", "r²SCAN+rVV10 elastic constants in VASP, 6 runs (98 to 102 atoms): 878 to 1,919 s each on 16 vCPUs (AMD EPYC, Intel Xeon).", "HSE06 levels in VASP, 4 runs (98 to 102 atoms): 87 to 194 s each on 16 vCPUs (AMD EPYC, Intel Xeon).", "r²SCAN optical spectrum in VASP, 4 runs (98 to 102 atoms): 444 to 1,291 s each on 16 vCPUs (AMD EPYC)."]}